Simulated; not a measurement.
{"formula": "Gd2Si2O7", "space_group": "P2_1/c", "property": "infrared spectrum", "method": {"name": "r²SCAN, from the harmonic vibrations at Γ and the Born charges, with those charges from Berry phases, and with the electronic permittivity in HSE06", "program": "dft", "known_error": "In our tests of r²SCAN on 200 measured infrared and Raman lines of 41 crystals, half of the frequencies were within 1.6% and nine in ten within 7%, soft ones worst, but no intensity was compared with a measurement; none of those tests was on a magnet."}, "notes": ["In our tests HSE06's electronic permittivity was 5% below the measured one in MnO, and 7 to 25% below PBEsol+U's in four oxides.", "By symmetry, the optical modes are 33Ag + 33Bg, seen in Raman spectra alone; and 32Au + 31Bu, seen in infrared spectra alone.", "Only a few kinds of bond are examined in naming a mode's motion, so it may also stretch others.", "The lines are at their harmonic, transverse frequencies. Stability away from Γ wasn't calculated. Intensities are areas, averaged over directions and for a mole of the formula as it's written. A relative one has the largest as 100, and is null where symmetry forbids the line. Brackets give the direction of the field that is absorbed. Only the main shares of the kinetic energy are given.", "The remaining notes are on the crystal's structure and ground state.", "The measured crystal that matches it was made under high pressure, and may be only metastable at normal pressure.", "A real form can lie above another if it is made at high pressure or temperature. DFT can also misrank two forms, as r²SCAN puts rutile above anatase, and hcp Co above bcc.", "The gap in r²SCAN is typically 20 to 30% too narrow, by our tests.", "r²SCAN can choose the wrong magnetic order, or give one to a crystal that really has none."], "caution": "The crystal's structure or ground state is in some doubt; see the notes after the results.", "values": {"infrared_active_lines": 63, "strongest_line_cm-1": 871, "its_intensity_km_per_mol": 777, "total_intensity_km_per_mol": 8401, "highest_polar_longitudinal_frequency_cm-1": 1061, "lines": [{"frequency_cm-1": 53, "symmetry": "Bu (⊥ b)", "relative_intensity": 2, "raman_active": false, "kinetic_energy": "Gd 75%, O 16%"}, {"frequency_cm-1": 62, "symmetry": "Ag", "relative_intensity": null, "raman_active": true, "kinetic_energy": "Gd 83%"}, {"frequency_cm-1": 66, "symmetry": "Au (∥ b)", "relative_intensity": 0, "raman_active": false, "kinetic_energy": "Gd 67%, O 22%"}, {"frequency_cm-1": 73, "symmetry": "Bg", "relative_intensity": null, "raman_active": true, "kinetic_energy": "Gd 89%"}, {"frequency_cm-1": 77, "symmetry": "Bg", "relative_intensity": null, "raman_active": true, "kinetic_energy": "Gd 80%"}, {"frequency_cm-1": 80, "symmetry": "Au (∥ b)", "relative_intensity": 1, "raman_active": false, "kinetic_energy": "Gd 86%"}, {"frequency_cm-1": 83, "symmetry": "Ag", "relative_intensity": null, "raman_active": true, "kinetic_energy": "Gd 91%"}, {"frequency_cm-1": 96, "symmetry": "Au (∥ b)", "relative_intensity": 1, "raman_active": false, "kinetic_energy": "Gd 89%"}, {"frequency_cm-1": 97, "symmetry": "Ag", "relative_intensity": null, "raman_active": true, "kinetic_energy": "Gd 81%"}, {"frequency_cm-1": 101, "symmetry": "Bg", "relative_intensity": null, "raman_active": true, "kinetic_energy": "Gd 91%"}, {"frequency_cm-1": 106, "symmetry": "Bu (⊥ b)", "relative_intensity": 2, "raman_active": false, "kinetic_energy": "Gd 90%"}, {"frequency_cm-1": 107, "symmetry": "Ag", "relative_intensity": null, "raman_active": true, "kinetic_energy": "Gd 85%"}, {"frequency_cm-1": 118, "symmetry": "Bg", "relative_intensity": null, "raman_active": true, "kinetic_energy": "Gd 90%"}, {"frequency_cm-1": 118, "symmetry": "Ag", "relative_intensity": null, "raman_active": true, "kinetic_energy": "Gd 85%"}, {"frequency_cm-1": 121, "symmetry": "Au (∥ b)", "relative_intensity": 2, "raman_active": false, "kinetic_energy": "Gd 89%"}, {"frequency_cm-1": 126, "symmetry": "Bu (⊥ b)", "relative_intensity": 2, "raman_active": false, "kinetic_energy": "Gd 84%"}, {"frequency_cm-1": 137, "symmetry": "Au (∥ b)", "relative_intensity": 0, "raman_active": false, "kinetic_energy": "Gd 90%"}, {"frequency_cm-1": 140, "symmetry": "Ag", "relative_intensity": null, "raman_active": true, "kinetic_energy": "Gd 74%, O 19%"}, {"frequency_cm-1": 142, "symmetry": "Bg", "relative_intensity": null, "raman_active": true, "kinetic_energy": "Gd 81%"}, {"frequency_cm-1": 146, "symmetry": "Bu (⊥ b)", "relative_intensity": 3, "raman_active": false, "kinetic_energy": "Gd 86%"}, {"frequency_cm-1": 150, "symmetry": "Bg", "relative_intensity": null, "raman_active": true, "kinetic_energy": "Gd 85%"}, {"frequency_cm-1": 167, "symmetry": "Au (∥ b)", "relative_intensity": 53, "raman_active": false, "kinetic_energy": "O 47%, Gd 34%, Si 19%", "motion": "shifts Si₂O₇ groups"}, {"frequency_cm-1": 170, "symmetry": "Bg", "relative_intensity": null, "raman_active": true, "kinetic_energy": "O 71%, Si 18%"}, {"frequency_cm-1": 171, "symmetry": "Ag", "relative_intensity": null, "raman_active": true, "kinetic_energy": "O 60%, Gd 29%"}, {"frequency_cm-1": 183, "symmetry": "Bu (⊥ b)", "relative_intensity": 36, "raman_active": false, "kinetic_energy": "O 63%, Gd 24%"}, {"frequency_cm-1": 184, "symmetry": "Au (∥ b)", "relative_intensity": 3, "raman_active": false, "kinetic_energy": "O 60%, Gd 28%", "motion": "stretches Gd–O"}, {"frequency_cm-1": 185, "symmetry": "Bu (⊥ b)", "relative_intensity": 17, "raman_active": false, "kinetic_energy": "O 58%, Gd 25%, Si 18%"}, {"frequency_cm-1": 191, "symmetry": "Bu (⊥ b)", "relative_intensity": 60, "raman_active": false, "kinetic_energy": "O 50%, Gd 35%, Si 15%", "motion": "stretches Gd–O"}, {"frequency_cm-1": 193, "symmetry": "Ag", "relative_intensity": null, "raman_active": true, "kinetic_energy": "O 64%, Gd 23%", "motion": "stretches Gd–O"}, {"frequency_cm-1": 197, "symmetry": "Bg", "relative_intensity": null, "raman_active": true, "kinetic_energy": "O 64%, Si 20%, Gd 16%", "motion": "stretches Gd–O"}, {"frequency_cm-1": 208, "symmetry": "Au (∥ b)", "relative_intensity": 1, "raman_active": false, "kinetic_energy": "O 74%, Si 21%"}, {"frequency_cm-1": 208, "symmetry": "Ag", "relative_intensity": null, "raman_active": true, "kinetic_energy": "O 56%, Si 29%", "motion": "shifts Si₂O₇ groups"}, {"frequency_cm-1": 213, "symmetry": "Bg", "relative_intensity": null, "raman_active": true, "kinetic_energy": "O 69%, Si 23%", "motion": "shifts Si₂O₇ groups"}, {"frequency_cm-1": 219, "symmetry": "Au (∥ b)", "relative_intensity": 1, "raman_active": false, "kinetic_energy": "O 67%, Si 23%", "motion": "stretches Gd–O"}, {"frequency_cm-1": 222, "symmetry": "Bu (⊥ b)", "relative_intensity": 10, "raman_active": false, "kinetic_energy": "O 78%"}, {"frequency_cm-1": 232, "symmetry": "Ag", "relative_intensity": null, "raman_active": true, "kinetic_energy": "O 68%, Si 23%"}, {"frequency_cm-1": 238, "symmetry": "Bg", "relative_intensity": null, "raman_active": true, "kinetic_energy": "O 71%, Si 22%"}, {"frequency_cm-1": 241, "symmetry": "Ag", "relative_intensity": null, "raman_active": true, "kinetic_energy": "O 74%, Si 19%", "motion": "stretches Gd–O"}, {"frequency_cm-1": 243, "symmetry": "Bu (⊥ b)", "relative_intensity": 18, "raman_active": false, "kinetic_energy": "O 63%, Gd 21%, Si 16%", "motion": "turns Si₂O₇ groups"}, {"frequency_cm-1": 251, "symmetry": "Au (∥ b)", "relative_intensity": 2, "raman_active": false, "kinetic_energy": "O 83%", "motion": "bends Si₂O₇ groups"}, {"frequency_cm-1": 252, "symmetry": "Bg", "relative_intensity": null, "raman_active": true, "kinetic_energy": "O 77%, Si 17%"}, {"frequency_cm-1": 254, "symmetry": "Bu (⊥ b)", "relative_intensity": 6, "raman_active": false, "kinetic_energy": "O 83%, Si 15%", "motion": "turns Si₂O₇ groups"}, {"frequency_cm-1": 254, "symmetry": "Au (∥ b)", "relative_intensity": 3, "raman_active": false, "kinetic_energy": "O 76%", "motion": "turns Si₂O₇ groups"}, {"frequency_cm-1": 256, "symmetry": "Ag", "relative_intensity": null, "raman_active": true, "kinetic_energy": "O 84%", "motion": "bends Si₂O₇ groups"}, {"frequency_cm-1": 260, "symmetry": "Bu (⊥ b)", "relative_intensity": 16, "raman_active": false, "kinetic_energy": "O 86%", "motion": "bends Si₂O₇ groups"}, {"frequency_cm-1": 272, "symmetry": "Bg", "relative_intensity": null, "raman_active": true, "kinetic_energy": "O 87%", "motion": "stretches Gd–O"}, {"frequency_cm-1": 273, "symmetry": "Au (∥ b)", "relative_intensity": 0, "raman_active": false, "kinetic_energy": "O 92%", "motion": "stretches Gd–O"}, {"frequency_cm-1": 280, "symmetry": "Au (∥ b)", "relative_intensity": 0, "raman_active": false, "kinetic_energy": "O 81%, Si 17%", "motion": "bends Si₂O₇ groups"}, {"frequency_cm-1": 280, "symmetry": "Bg", "relative_intensity": null, "raman_active": true, "kinetic_energy": "O 68%, Si 23%", "motion": "bends Si₂O₇ groups"}, {"frequency_cm-1": 282, "symmetry": "Ag", "relative_intensity": null, "raman_active": true, "kinetic_energy": "O 79%, Si 19%"}, {"frequency_cm-1": 286, "symmetry": "Ag", "relative_intensity": null, "raman_active": true, "kinetic_energy": "O 91%", "motion": "turns Si₂O₇ groups"}, {"frequency_cm-1": 292, "symmetry": "Bg", "relative_intensity": null, "raman_active": true, "kinetic_energy": "O 83%", "motion": "stretches Gd–O"}, {"frequency_cm-1": 300, "symmetry": "Bu (⊥ b)", "relative_intensity": 1, "raman_active": false, "kinetic_energy": "O 80%, Si 19%", "motion": "turns Si₂O₇ groups"}, {"frequency_cm-1": 303, "symmetry": "Bg", "relative_intensity": null, "raman_active": true, "kinetic_energy": "O 82%, Si 15%", "motion": "bends Si₂O₇ groups"}, {"frequency_cm-1": 315, "symmetry": "Au (∥ b)", "relative_intensity": 10, "raman_active": false, "kinetic_energy": "O 81%, Si 17%", "motion": "stretches Gd–O"}, {"frequency_cm-1": 316, "symmetry": "Bu (⊥ b)", "relative_intensity": 6, "raman_active": false, "kinetic_energy": "O 85%", "motion": "bends Si₂O₇ groups"}, {"frequency_cm-1": 324, "symmetry": "Ag", "relative_intensity": null, "raman_active": true, "kinetic_energy": "O 90%", "motion": "bends Si₂O₇ groups"}, {"frequency_cm-1": 329, "symmetry": "Bu (⊥ b)", "relative_intensity": 7, "raman_active": false, "kinetic_energy": "O 91%", "motion": "bends Si₂O₇ groups"}, {"frequency_cm-1": 348, "symmetry": "Bg", "relative_intensity": null, "raman_active": true, "kinetic_energy": "O 88%", "motion": "bends Si₂O₇ groups"}, {"frequency_cm-1": 351, "symmetry": "Ag", "relative_intensity": null, "raman_active": true, "kinetic_energy": "O 86%", "motion": "bends Si₂O₇ groups"}, {"frequency_cm-1": 356, "symmetry": "Au (∥ b)", "relative_intensity": 4, "raman_active": false, "kinetic_energy": "O 86%", "motion": "bends Si₂O₇ groups"}, {"frequency_cm-1": 363, "symmetry": "Au (∥ b)", "relative_intensity": 3, "raman_active": false, "kinetic_energy": "O 91%", "motion": "bends Si₂O₇ groups"}, {"frequency_cm-1": 365, "symmetry": "Bg", "relative_intensity": null, "raman_active": true, "kinetic_energy": "O 88%", "motion": "bends Si₂O₇ groups"}, {"frequency_cm-1": 371, "symmetry": "Ag", "relative_intensity": null, "raman_active": true, "kinetic_energy": "O 83%, Si 16%", "motion": "bends Si₂O₇ groups"}, {"frequency_cm-1": 372, "symmetry": "Bu (⊥ b)", "relative_intensity": 3, "raman_active": false, "kinetic_energy": "O 94%", "motion": "bends Si₂O₇ groups"}, {"frequency_cm-1": 373, "symmetry": "Ag", "relative_intensity": null, "raman_active": true, "kinetic_energy": "O 93%", "motion": "bends Si₂O₇ groups"}, {"frequency_cm-1": 381, "symmetry": "Au (∥ b)", "relative_intensity": 2, "raman_active": false, "kinetic_energy": "O 83%", "motion": "bends Si₂O₇ groups"}, {"frequency_cm-1": 382, "symmetry": "Bu (⊥ b)", "relative_intensity": 9, "raman_active": false, "kinetic_energy": "O 87%", "motion": "bends Si₂O₇ groups"}, {"frequency_cm-1": 394, "symmetry": "Bg", "relative_intensity": null, "raman_active": true, "kinetic_energy": "O 88%", "motion": "bends Si₂O₇ groups"}, {"frequency_cm-1": 416, "symmetry": "Ag", "relative_intensity": null, "raman_active": true, "kinetic_energy": "O 98%", "motion": "bends Si₂O₇ groups"}, {"frequency_cm-1": 428, "symmetry": "Au (∥ b)", "relative_intensity": 3, "raman_active": false, "kinetic_energy": "O 88%", "motion": "bends Si₂O₇ groups"}, {"frequency_cm-1": 430, "symmetry": "Bg", "relative_intensity": null, "raman_active": true, "kinetic_energy": "O 83%, Si 16%", "motion": "bends Si₂O₇ groups"}, {"frequency_cm-1": 431, "symmetry": "Bu (⊥ b)", "relative_intensity": 13, "raman_active": false, "kinetic_energy": "O 77%, Si 23%", "motion": "bends Si₂O₇ groups"}, {"frequency_cm-1": 437, "symmetry": "Ag", "relative_intensity": null, "raman_active": true, "kinetic_energy": "O 75%, Si 24%", "motion": "bends Si₂O₇ groups"}, {"frequency_cm-1": 439, "symmetry": "Au (∥ b)", "relative_intensity": 16, "raman_active": false, "kinetic_energy": "O 82%, Si 17%", "motion": "bends Si₂O₇ groups"}, {"frequency_cm-1": 459, "symmetry": "Bg", "relative_intensity": null, "raman_active": true, "kinetic_energy": "O 90%", "motion": "bends Si₂O₇ groups"}, {"frequency_cm-1": 466, "symmetry": "Ag", "relative_intensity": null, "raman_active": true, "kinetic_energy": "O 80%, Si 19%", "motion": "bends Si₂O₇ groups"}, {"frequency_cm-1": 469, "symmetry": "Bu (⊥ b)", "relative_intensity": 14, "raman_active": false, "kinetic_energy": "O 81%, Si 18%", "motion": "bends Si₂O₇ groups"}, {"frequency_cm-1": 470, "symmetry": "Au (∥ b)", "relative_intensity": 10, "raman_active": false, "kinetic_energy": "O 82%, Si 17%", "motion": "bends Si₂O₇ groups"}, {"frequency_cm-1": 481, "symmetry": "Bu (⊥ b)", "relative_intensity": 46, "raman_active": false, "kinetic_energy": "O 76%, Si 24%", "motion": "bends Si₂O₇ groups"}, {"frequency_cm-1": 489, "symmetry": "Bg", "relative_intensity": null, "raman_active": true, "kinetic_energy": "O 71%, Si 28%", "motion": "bends Si₂O₇ groups"}, {"frequency_cm-1": 494, "symmetry": "Bu (⊥ b)", "relative_intensity": 6, "raman_active": false, "kinetic_energy": "O 90%", "motion": "bends Si₂O₇ groups"}, {"frequency_cm-1": 495, "symmetry": "Bg", "relative_intensity": null, "raman_active": true, "kinetic_energy": "O 89%", "motion": "bends Si₂O₇ groups"}, {"frequency_cm-1": 495, "symmetry": "Au (∥ b)", "relative_intensity": 19, "raman_active": false, "kinetic_energy": "O 72%, Si 28%", "motion": "bends Si₂O₇ groups"}, {"frequency_cm-1": 505, "symmetry": "Bu (⊥ b)", "relative_intensity": 24, "raman_active": false, "kinetic_energy": "O 75%, Si 24%", "motion": "bends Si₂O₇ groups"}, {"frequency_cm-1": 509, "symmetry": "Ag", "relative_intensity": null, "raman_active": true, "kinetic_energy": "O 81%, Si 18%", "motion": "bends Si₂O₇ groups"}, {"frequency_cm-1": 513, "symmetry": "Au (∥ b)", "relative_intensity": 1, "raman_active": false, "kinetic_energy": "O 85%", "motion": "bends Si₂O₇ groups"}, {"frequency_cm-1": 521, "symmetry": "Ag", "relative_intensity": null, "raman_active": true, "kinetic_energy": "O 76%, Si 23%", "motion": "bends Si₂O₇ groups"}, {"frequency_cm-1": 530, "symmetry": "Bu (⊥ b)", "relative_intensity": 25, "raman_active": false, "kinetic_energy": "O 77%, Si 22%", "motion": "bends Si₂O₇ groups"}, {"frequency_cm-1": 533, "symmetry": "Bg", "relative_intensity": null, "raman_active": true, "kinetic_energy": "O 77%, Si 22%", "motion": "bends Si₂O₇ groups"}, {"frequency_cm-1": 540, "symmetry": "Bg", "relative_intensity": null, "raman_active": true, "kinetic_energy": "O 81%, Si 18%", "motion": "bends Si₂O₇ groups"}, {"frequency_cm-1": 544, "symmetry": "Ag", "relative_intensity": null, "raman_active": true, "kinetic_energy": "O 75%, Si 24%", "motion": "bends Si₂O₇ groups"}, {"frequency_cm-1": 554, "symmetry": "Bu (⊥ b)", "relative_intensity": 2, "raman_active": false, "kinetic_energy": "O 80%, Si 20%", "motion": "bends Si₂O₇ groups"}, {"frequency_cm-1": 554, "symmetry": "Au (∥ b)", "relative_intensity": 2, "raman_active": false, "kinetic_energy": "O 81%, Si 19%", "motion": "bends Si₂O₇ groups"}, {"frequency_cm-1": 570, "symmetry": "Ag", "relative_intensity": null, "raman_active": true, "kinetic_energy": "O 86%", "motion": "bends Si₂O₇ groups"}, {"frequency_cm-1": 570, "symmetry": "Bg", "relative_intensity": null, "raman_active": true, "kinetic_energy": "O 83%, Si 17%", "motion": "bends Si₂O₇ groups"}, {"frequency_cm-1": 571, "symmetry": "Au (∥ b)", "relative_intensity": 6, "raman_active": false, "kinetic_energy": "O 81%, Si 17%", "motion": "bends Si₂O₇ groups"}, {"frequency_cm-1": 727, "symmetry": "Ag", "relative_intensity": null, "raman_active": true, "kinetic_energy": "O 68%, Si 32%", "motion": "stretches Si–O symmetrically"}, {"frequency_cm-1": 728, "symmetry": "Bu (⊥ b)", "relative_intensity": 42, "raman_active": false, "kinetic_energy": "O 64%, Si 35%", "motion": "stretches Si–O symmetrically"}, {"frequency_cm-1": 732, "symmetry": "Au (∥ b)", "relative_intensity": 0, "raman_active": false, "kinetic_energy": "O 66%, Si 34%", "motion": "stretches Si–O symmetrically"}, {"frequency_cm-1": 732, "symmetry": "Bg", "relative_intensity": null, "raman_active": true, "kinetic_energy": "O 68%, Si 32%", "motion": "stretches Si–O symmetrically"}, {"frequency_cm-1": 841, "symmetry": "Ag", "relative_intensity": null, "raman_active": true, "kinetic_energy": "O 84%, Si 16%", "motion": "stretches Si–O"}, {"frequency_cm-1": 841, "symmetry": "Bg", "relative_intensity": null, "raman_active": true, "kinetic_energy": "O 87%", "motion": "stretches Si–O"}, {"frequency_cm-1": 843, "symmetry": "Bu (⊥ b)", "relative_intensity": 8, "raman_active": false, "kinetic_energy": "O 85%", "motion": "stretches Si–O"}, {"frequency_cm-1": 845, "symmetry": "Au (∥ b)", "relative_intensity": 48, "raman_active": false, "kinetic_energy": "O 82%, Si 18%", "motion": "stretches Si–O"}, {"frequency_cm-1": 871, "symmetry": "Bu (⊥ b)", "relative_intensity": 100, "raman_active": false, "kinetic_energy": "O 65%, Si 35%", "motion": "stretches Si–O"}, {"frequency_cm-1": 874, "symmetry": "Au (∥ b)", "relative_intensity": 53, "raman_active": false, "kinetic_energy": "O 64%, Si 36%", "motion": "stretches Si–O"}, {"frequency_cm-1": 895, "symmetry": "Bg", "relative_intensity": null, "raman_active": true, "kinetic_energy": "O 63%, Si 37%", "motion": "stretches Si–O antisymmetrically"}, {"frequency_cm-1": 896, "symmetry": "Ag", "relative_intensity": null, "raman_active": true, "kinetic_energy": "O 60%, Si 40%", "motion": "stretches Si–O antisymmetrically"}, {"frequency_cm-1": 904, "symmetry": "Bu (⊥ b)", "relative_intensity": 24, "raman_active": false, "kinetic_energy": "O 67%, Si 33%", "motion": "stretches Si–O"}, {"frequency_cm-1": 904, "symmetry": "Ag", "relative_intensity": null, "raman_active": true, "kinetic_energy": "O 63%, Si 37%", "motion": "stretches Si–O antisymmetrically"}, {"frequency_cm-1": 904, "symmetry": "Au (∥ b)", "relative_intensity": 11, "raman_active": false, "kinetic_energy": "O 70%, Si 30%", "motion": "stretches Si–O antisymmetrically"}, {"frequency_cm-1": 910, "symmetry": "Bg", "relative_intensity": null, "raman_active": true, "kinetic_energy": "O 58%, Si 41%", "motion": "stretches Si–O antisymmetrically"}, {"frequency_cm-1": 919, "symmetry": "Au (∥ b)", "relative_intensity": 35, "raman_active": false, "kinetic_energy": "O 68%, Si 32%", "motion": "stretches Si–O"}, {"frequency_cm-1": 926, "symmetry": "Bu (⊥ b)", "relative_intensity": 42, "raman_active": false, "kinetic_energy": "O 58%, Si 42%", "motion": "stretches Si–O antisymmetrically"}, {"frequency_cm-1": 934, "symmetry": "Ag", "relative_intensity": null, "raman_active": true, "kinetic_energy": "O 65%, Si 35%", "motion": "stretches Si–O"}, {"frequency_cm-1": 939, "symmetry": "Bg", "relative_intensity": null, "raman_active": true, "kinetic_energy": "O 68%, Si 32%", "motion": "stretches Si–O"}, {"frequency_cm-1": 942, "symmetry": "Ag", "relative_intensity": null, "raman_active": true, "kinetic_energy": "O 81%, Si 19%", "motion": "stretches Si–O antisymmetrically"}, {"frequency_cm-1": 945, "symmetry": "Bu (⊥ b)", "relative_intensity": 69, "raman_active": false, "kinetic_energy": "O 80%, Si 20%", "motion": "stretches Si–O antisymmetrically"}, {"frequency_cm-1": 946, "symmetry": "Bg", "relative_intensity": null, "raman_active": true, "kinetic_energy": "O 77%, Si 23%", "motion": "stretches Si–O antisymmetrically"}, {"frequency_cm-1": 961, "symmetry": "Au (∥ b)", "relative_intensity": 2, "raman_active": false, "kinetic_energy": "O 63%, Si 37%", "motion": "stretches Si–O antisymmetrically"}, {"frequency_cm-1": 963, "symmetry": "Ag", "relative_intensity": null, "raman_active": true, "kinetic_energy": "O 56%, Si 44%", "motion": "stretches Si–O antisymmetrically"}, {"frequency_cm-1": 977, "symmetry": "Au (∥ b)", "relative_intensity": 53, "raman_active": false, "kinetic_energy": "O 59%, Si 41%", "motion": "stretches Si–O antisymmetrically"}, {"frequency_cm-1": 983, "symmetry": "Ag", "relative_intensity": null, "raman_active": true, "kinetic_energy": "O 54%, Si 46%", "motion": "stretches Si–O antisymmetrically"}, {"frequency_cm-1": 983, "symmetry": "Bu (⊥ b)", "relative_intensity": 44, "raman_active": false, "kinetic_energy": "O 56%, Si 44%", "motion": "stretches Si–O antisymmetrically"}, {"frequency_cm-1": 985, "symmetry": "Bg", "relative_intensity": null, "raman_active": true, "kinetic_energy": "O 57%, Si 43%", "motion": "stretches Si–O antisymmetrically"}, {"frequency_cm-1": 1000, "symmetry": "Bu (⊥ b)", "relative_intensity": 74, "raman_active": false, "kinetic_energy": "O 56%, Si 43%", "motion": "stretches Si–O antisymmetrically"}, {"frequency_cm-1": 1006, "symmetry": "Bg", "relative_intensity": null, "raman_active": true, "kinetic_energy": "O 53%, Si 47%", "motion": "stretches Si–O antisymmetrically"}, {"frequency_cm-1": 1030, "symmetry": "Au (∥ b)", "relative_intensity": 6, "raman_active": false, "kinetic_energy": "O 59%, Si 41%", "motion": "stretches Si–O antisymmetrically"}]}, "structure": {"cell": {"a": 6.561, "b": 6.658, "c": 12.551, "beta": 107.79}, "sites": [["Gd", "4e", 0.0284, 0.1084, 0.3624], ["Gd", "4e", 0.3483, 0.1783, 0.1545], ["Si", "4e", 0.2098, 0.5766, 0.3894], ["Si", "4e", 0.3967, 0.674, 0.085], ["O", "4e", 0.0033, 0.7217, 0.3328], ["O", "4e", 0.1619, 0.108, 0.9601], ["O", "4e", 0.2241, 0.0113, 0.5487], ["O", "4e", 0.2901, 0.6685, 0.6505], ["O", "4e", 0.2972, 0.5092, 0.2873], ["O", "4e", 0.3742, 0.0901, 0.341], ["O", "4e", 0.4074, 0.7167, 0.4683]], "relaxed_in": "r²SCAN", "starting_structure": "a measured one from the Crystallography Open Database"}, "ground_state": {"method": "r²SCAN", "program": "dft", "energy_above_hull_meV_per_atom": 12, "magnetic_order": "ferrimagnetic", "kind_of_order_is_decided_in_this_method": false}, "notes_on_the_results": {"notes": ["The Born charges, as means over directions and each element's atoms, are 3.98 for Gd, 3.20 for Si and −2.05 for O. A line's dipole needn't follow from the mean Born charges, since their principal values run from −2.78 to −1.25 for O.", "The remaining notes are on the crystal's structure and ground state.", "The crystal lies 12 meV per atom above another structure of this formula, a measured one (COD 8103805) in space group P-1.", "The magnetic order is undecided, since the lowest states are too close to rank with confidence. Its opposed Gd moments are equal, as in an antiferromagnet, and it counts as ferrimagnetic only because no symmetry relates their sites."]}, "run_times": {"this_property": ["r²SCAN finite-difference Γ-point phonons with their ground state (44 atoms, 24 k-points, spin-polarised): 47 min on 16 vCPUs (AMD EPYC).", "r²SCAN single point with Berry-phase polarisation, 67 runs (44 atoms, 32 k-points, spin-polarised): 2.7 to 7.2 min each on 16 vCPUs, summing to 5.0 h.", "HSE06 single point (44 atoms, 9 k-points, spin-polarised): 73 s on 16 vCPUs (AMD EPYC).", "HSE06 DFPT permittivity and Born charges with their ground state (44 atoms, 9 k-points, spin-polarised): 20 min on 32 vCPUs (AMD EPYC).", "Together these used 104 vCPU-hours."]}}